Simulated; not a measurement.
{"formula": "EuYbSi4N7", "space_group": "P6_3mc", "property": "orbital make-up of the electronic states", "method": {"name": "r²SCAN, with Löwdin's projections of the states", "program": "our DFT code", "known_error": "In our tests on 61 crystals, our DFT code and VASP agreed within 0.05 eV on a centre and 1 point on a share nine times in ten, but another choice of orbitals often changes a share by 10 to 60% of itself, and typically moves a centre by 0.1 eV, or by 0.3 for an early metal's d and 0.7 for a metal's p."}, "notes": ["Our DFT code projects the states on free atoms' orbitals, made orthogonal by Löwdin's method, and our own script averages over energy, so counts and shares are approximate.", "A shell's centre is the mean energy of the middle 80% of its filled states, over all its element's atoms, and its marks are the means around their 10% and 90% points. Its count includes its share of the bonds, so a formally empty shell has one too.", "What a shell has below the lowest energy that is counted, as in the 2s bands of N, O and F, is left out, so its count can be short.", "Energies are from the Fermi level, and states are counted down to −12 eV. A shell may have gaps between its marks, so its centre is a mean and needn't be a level. Weight in a distant band can pull a mark far out, and the centre too.", "Densities of states are of both spins, and are converged to about 5%, except beside narrow peaks and in dips. Those at the Fermi level are averaged over about 0.1 eV, so beside a steep edge they take in its tail.", "The rest of the states lies in shells that aren't named, such as most elements' outer s, or in no orbital, as between the atoms. Most metals' empty p shells aren't projected on, so their neighbours' counts and shares take in part of that weight.", "The d shells of Eu and Yb are wide enough to take in part of the neighbours' states, so their weight in the filled states and at the Fermi level can be too high.", "These states are calculated without spin–orbit coupling, which would split Eu 4f and Yb 4f.", "The remaining notes are on the crystal's structure and ground state.", "r²SCAN can make the volume of a compound of divalent Eu 5% too small. r²SCAN binds trivalent Yb too weakly, by about 0.6 eV for each Yb atom beyond its usual error, and divalent YbCl₂ by 0.4, in our tests against measurement. It also puts Yb's filled 4f levels too high, which narrows the gap of a compound of divalent Yb or closes it.", "r²SCAN can give a metal moments that are too large, or that the real one lacks, and can choose the wrong order."], "caution": "The crystal's structure or ground state is in some doubt; see the notes after the results.", "values": {"filled_shells": {"Eu 5d": {"electrons_per_atom": 0.9, "centre_eV": -3.78, "lower_mark_eV": -6.9, "upper_mark_eV": -2.0}, "Eu 4f": {"electrons_per_atom": 6.8, "centre_eV": -0.28, "lower_mark_eV": -0.5, "upper_mark_eV": -0.1}, "Yb 5d": {"electrons_per_atom": 1.3, "centre_eV": -4.66, "lower_mark_eV": -8.0, "upper_mark_eV": -2.7}, "Yb 4f": {"electrons_per_atom": 13.2, "centre_eV": -1.7, "lower_mark_eV": -2.7, "upper_mark_eV": -0.9}, "Si 3p": {"electrons_per_atom": 1.1, "centre_eV": -6.47, "lower_mark_eV": -9.1, "upper_mark_eV": -4.2}, "N 2p": {"electrons_per_atom": 4.4, "centre_eV": -4.83, "lower_mark_eV": -8.5, "upper_mark_eV": -2.4}}, "states_at_the_fermi_level_per_eV_per_atom": 0.65, "mean_states_per_eV_per_atom_in_ranges_from_the_fermi_level": {"−1.5 to 0 eV": 0.56, "−0.3 to 0 eV": 1.15, "0 to 0.3 eV": 0.25, "0 to 1.5 eV": 0.05}, "shares_at_the_fermi_level_percent": {"Eu 4f": 49, "Yb 4f": 45, "N 2p": 4, "the rest": 1}, "states_at_the_fermi_level_per_eV_per_atom_of_its_element": {"Eu 5d": 0.033, "Eu 4f": 4.13, "Yb 5d": 0.011, "Yb 4f": 3.82, "Si 3p": 0.007, "N 2p": 0.049}}, "structure": {"cell": {"a": 5.978, "c": 9.774}, "sites": [["Eu", "2b", "1/3", "2/3", 0], ["Yb", "2b", "1/3", "2/3", 0.3654], ["Si", "2a", 0, 0, 0.44], ["Si", "6c", 0.1735, 0.8265, 0.6742], ["N", "2a", 0, 0, 0.2497], ["N", "6c", 0.1534, 0.8466, 0.5008], ["N", "6c", 0.4897, 0.5103, 0.7257]], "relaxed_in": "r²SCAN", "starting_structure": "a measured one from the Crystallography Open Database"}, "ground_state": {"method": "r²SCAN", "program": "our DFT code", "energy_above_hull_meV_per_atom": 0, "magnetic_order": "antiferromagnetic", "kind_of_order_is_decided_in_this_method": false}, "notes_on_the_results": {"notes": ["Within 1.5 eV of the Fermi level the density of states, per eV and atom and averaged over about 0.1 eV, is highest (1.44) at −0.25 eV. It stays above half of that from −0.38 to −0.03 eV. Within 1.5 eV of the Fermi level it is lowest (0.000) at +1.05 eV.", "The remaining notes are on the crystal's structure and ground state.", "The magnetic order is undecided, since the lowest states are too close to rank with confidence.", "Its orbitals stay ordered only under a strain of 1.5%, more than they cause, so that was kept, and its energy is a little above its minimum.", "A distortion to a lower symmetry shifts atoms by up to 0.01 Å, which is averaged out in the structure that is given.", "The ground state's Fermi level lies about 0.1 eV below a gap of about 1.8 eV, with 2 holes between them for every 26 atoms. r²SCAN puts europium's filled 4f states too high, which often closes a gap. In that functional the crystal's electrons nearly fill whole bands, so the real one may well be a semiconductor.", "A further run with spin–orbit coupling ended with markedly other moments than the ground state's, which may or may not be the coupling's doing."]}, "run_times": {"this_property": ["Our DFT code, r²SCAN single point with density of states (26 atoms, 196 k-points, 1,183-point k-mesh for the density of states, spin-polarised): 15 min on 16 vCPUs (AMD EPYC)."]}}